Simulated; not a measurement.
{"formula": "Ti5Si2As", "space_group": "I4/mcm", "property": "electric field gradients and quadrupole couplings", "method": {"name": "r²SCAN", "program": "dft", "known_error": "In our tests on 74 crystals, 83 quadrupole couplings of various elements lay typically 10% from the measured ones, and within 25% four times in five, though small ones can be far off."}, "notes": ["The gradients are for atoms at rest. Vzz is the tensor's principal value of largest size. A coupling is the size of eQVzz/h, for the isotope's tabulated quadrupole moment Q (Stone, IAEA, INDC(NDS)-0833, 2021). A site's number counts its element's sites in the structure's order."], "caution": "Some of these results are doubtful; see the notes after them.", "values": {"sites": {"Ti1": {"Vzz_1e21_V_per_m2": 6.47, "asymmetry": 0.0, "isotope": "49Ti", "quadrupole_coupling_size_MHz": 38.6, "highest_NQR_line_MHz": 8.28}, "Ti2": {"Vzz_1e21_V_per_m2": 1.24, "asymmetry": 0.88, "isotope": "49Ti", "quadrupole_coupling_size_MHz": 7.41, "highest_NQR_line_MHz": 1.45}, "Si": {"Vzz_1e21_V_per_m2": 2.45, "asymmetry": 0.56}, "As": {"Vzz_1e21_V_per_m2": 4.42, "asymmetry": 0.0, "Vzz_axis": "along c (towards a neighbouring Ti)", "isotope": "75As", "quadrupole_coupling_size_MHz": 33.2, "highest_NQR_line_MHz": 16.6}}}, "structure": {"cell": {"a": 6.501, "c": 11.642}, "sites": [["Ti", "4c", 0, 0, 0], ["Ti", "16l", 0.164, 0.664, 0.1495], ["Si", "8h", 0.3683, 0.8683, 0], ["As", "4a", 0, 0, 0.25]], "relaxed_in": "r²SCAN", "starting_structure": "a calculated one from the Alexandria database"}, "ground_state": {"method": "r²SCAN", "program": "dft", "energy_above_hull_meV_per_atom": 15, "magnetic_order": "none"}, "notes_on_the_results": {"notes": ["By Löwdin's projections, As's p orbital along the axis of Vzz holds 1.31 electrons, and the two across it 1.33 each on average. These counts move charge from anions to cations, so they compare only between sites with like neighbours, and to about 0.03 electron. In our tests an imbalance of under 0.2 electron followed the gradient poorly.", "At Ti1, Ti2 and Si, a coarser mesh of k-points may change the gradient by up to a quarter, or by 0.04 × 10²¹ V/m² where it is small.", "Where the asymmetry is near 1, Vzz's sign and axis say little."]}, "run_times": {"this_property": ["r²SCAN single point with electric field gradients (16 atoms, 800 k-points): 12 s on 16 vCPUs (Intel Xeon).", "r²SCAN single point with electric field gradients (16 atoms, 432 k-points): 44 s on 4 vCPUs (Intel Xeon).", "r²SCAN single point (16 atoms, 432 k-points): 59 s on 4 vCPUs (Intel Xeon).", "Together these used 10 vCPU-minutes."]}}